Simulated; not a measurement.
{"formula": "BaIrInSn", "space_group": "R3m", "property": "relaxed structure and formation energy", "method": {"name": "r²SCAN", "program": "dft", "known_error": "On alloys and other crystals with few anions or none in our tests, it missed measured formation enthalpies by 0.05 eV per atom and volumes by 1.5% on average. Its competing phases and elements may have used any of our builds. Put on one zero, their energies agreed within 0.13 meV per atom in nine of ten, but about one magnetic run in fifty ended in another state."}, "notes": ["A learned potential took the relaxation's first steps, and DFT finished it. No distortion of lower symmetry was looked for, except any that an order of spins or orbitals brings, so the crystal may be unstable against one.", "The values with spin–orbit coupling rest on a further run, with no atom moved. All the others leave it out.", "The hull is built from a list of measured and predicted phases of these elements, in the same method. Most of those were relaxed by a learned potential and then loosely by DFT, which in a few left the potential's cell as it was.", "In our tests the cohesive energies of 22 transition metals missed by 0.4 eV per atom on average, and a compound carries its elements' errors in proportion.", "The states at the Fermi level are averaged over about 0.1 eV.", "The formation energy is relative to bcc Ba, fcc Ir, tetragonal In and grey Sn.", "Our list of phases has no other structure of this formula, so none was compared.", "r²SCAN puts grey tin, the reference for Sn, about 0.1 eV per atom too far below white tin, the metal (against the real difference in Mehl et al., arXiv:2010.07168). So a metal's formation energy can be about 0.1 eV too high for each Sn atom, as our fit to measured intermetallics also finds, with a wide scatter. That changes its energy above the hull only where elemental Sn is a competing phase."], "values": {"formation_energy_eV_per_atom": -0.467, "energy_above_hull_meV_per_atom": 90, "cohesive_energy_eV_per_atom": 4.17, "band_gap_eV": 0.0, "states_at_fermi_level_per_eV_per_atom": 0.57, "unenhanced_sommerfeld_coefficient_mJ_per_K2_per_mol_of_atoms": 1.34, "density_g_per_cm3": 8.24, "volume_Å3_per_atom": 28.38, "magnetic_order": "none", "formation_energy_with_spin_orbit_eV_per_atom": -0.462, "band_gap_with_spin_orbit_eV": 0.0, "states_at_fermi_level_with_spin_orbit_per_eV_per_atom": 0.58, "dimensions_of_bonding": 3, "is_polar": true, "nearest_neighbours_Å": {"Ir–Sn": 2.72, "Ir–In": 2.82, "Ba–Ir": 3.32}, "neighbours": {"Ba": "4 Ir (1 at 3.32 and 3 at 3.90 Å), 3 Sn at 3.50 Å and 4 In (3 at 3.57 and 1 at 3.79 Å)", "Ir": "3 Sn at 2.72 Å, 3 In at 2.82 Å and 4 Ba (1 at 3.32 and 3 at 3.90 Å)", "In": "3 Ir at 2.82 Å, 3 Sn at 3.06 Å and 4 Ba (3 at 3.57 and 1 at 3.79 Å)", "Sn": "3 Ir at 2.72 Å, 3 In at 3.06 Å and 3 Ba at 3.50 Å"}, "lowest_mixture_of_other_formulas": [{"formula": "Ba2Ir4Sn5", "space_group": "Cmcm", "share_of_atoms": 0.344, "formation_energy_eV_per_atom": -0.516, "structure_is_by_analogy": true}, {"formula": "Ba2Ir2In3Sn", "space_group": "Cm", "share_of_atoms": 0.25, "formation_energy_eV_per_atom": -0.528, "structure_is_from": "OQMD"}, {"formula": "BaIn2", "space_group": "Imma", "share_of_atoms": 0.234, "formation_energy_eV_per_atom": -0.655, "structure_is_from": "the Materials Project"}, {"formula": "Ba3Ir4Sn4", "space_group": "I-43m", "share_of_atoms": 0.172, "formation_energy_eV_per_atom": -0.55, "structure_is_by_analogy": true}], "energy_above_that_mixture_meV_per_atom": 90}, "structure": {"cell": {"a": 4.606, "c": 18.535}, "sites": [["Ba", "3a", 0, 0, 0], ["Ir", "3a", 0, 0, 0.1793], ["In", "3a", 0, 0, 0.7954], ["Sn", "3a", 0, 0, 0.5439]], "relaxed_in": "r²SCAN", "before_relaxation": {"source": "a calculated one from the Alexandria database", "space_group": "R3m", "cell": {"a": 4.631, "c": 18.658}, "sites": [["Ba", "3a", 0, 0, 0], ["Ir", "3a", 0, 0, 0.1794], ["In", "3a", 0, 0, 0.7939], ["Sn", "3a", 0, 0, 0.5458]]}}, "notes_on_the_results": {"notes": ["No lower state came from starting with parallel or opposed spins."]}, "run_times": {"relaxation_and_ground_state": ["The learned potential PET-MAD, first guess at the structure, which DFT may not use (4 atoms): 8 s on 4 vCPUs (AMD EPYC).", "r²SCAN single point, 7 runs: from 10 s (4 atoms, 320 k-points, light settings) to 21 s (8 atoms, 169 k-points, spin-polarised, light settings) on 4 vCPUs (Intel Xeon), summing to 97 s.", "r²SCAN single point, 2 runs (8 atoms, spin-polarised, light settings): 9 s (160 k-points) and 10 s (196 k-points) on 16 vCPUs (Intel Xeon).", "r²SCAN relaxation (4 atoms, 320 k-points, 5 steps): 17 s on 4 vCPUs (Intel Xeon).", "r²SCAN relaxation (4 atoms, 2,048 k-points, 6 steps): 16 s on 16 vCPUs (AMD EPYC).", "r²SCAN single point with band energies (4 atoms, 500 k-points, bands at 208 k-points): 30 s on 4 vCPUs (Intel Xeon).", "r²SCAN single point with density of states (4 atoms, 1,372 k-points): 44 s on 4 vCPUs (Intel Xeon).", "r²SCAN+SOC single point with density of states (4 atoms, 1,372 k-points): 25 s on 16 vCPUs (Intel Xeon).", "Together these used 29 vCPU-minutes."]}}